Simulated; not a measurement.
{"formula": "La4InGa2", "space_group": "R-3m", "property": "relaxed structure and formation energy", "method": {"name": "r²SCAN", "program": "dft", "known_error": "On alloys and other crystals with few anions or none in our tests, it missed measured formation enthalpies by 0.05 eV per atom and volumes by 1.5% on average. Its competing phases and elements may have used any of our builds. Put on one zero, their energies agreed within 0.13 meV per atom in nine of ten, but about one magnetic run in fifty ended in another state."}, "notes": ["A learned potential took the relaxation's first steps, and DFT finished it. No distortion of lower symmetry was looked for, except any that an order of spins or orbitals brings, so the crystal may be unstable against one.", "The hull is built from a list of measured and predicted phases of these elements, in the same method. Most of those were relaxed by a learned potential and then loosely by DFT, which in a few left the potential's cell as it was.", "The states at the Fermi level are averaged over about 0.1 eV.", "A label such as La1 counts that element's sites, in the structure's order.", "The formation energy is relative to double hcp La, tetragonal In and α-Ga.", "Our list of phases has no other structure of this formula, so none was compared."], "caution": "Some of these results are doubtful; see the notes after them.", "structure": {"cell": {"a": 5.335, "c": 25.956}, "sites": [["La", "6c", 0, 0, 0.132], ["La", "6c", 0, 0, 0.3837], ["In", "3a", 0, 0, 0], ["Ga", "6c", 0, 0, 0.2514]], "relaxed_in": "r²SCAN", "before_relaxation": {"source": "a calculated one from the Alexandria database", "space_group": "R-3m", "cell": {"a": 5.336, "c": 25.877}, "sites": [["La", "6c", 0, 0, 0.1319], ["La", "6c", 0, 0, 0.3841], ["In", "3a", 0, 0, 0], ["Ga", "6c", 0, 0, 0.2526]]}}, "values": {"formation_energy_eV_per_atom": -0.498, "energy_above_hull_meV_per_atom": 112, "cohesive_energy_eV_per_atom": 3.9, "band_gap_eV": 0.0, "states_at_fermi_level_per_eV_per_atom": 1.05, "unenhanced_sommerfeld_coefficient_mJ_per_K2_per_mol_of_atoms": 2.47, "density_g_per_cm3": 6.31, "volume_Å3_per_atom": 30.46, "magnetic_order": "none", "dimensions_of_bonding": 3, "is_polar": false, "nearest_neighbours_Å": {"La–Ga": 3.1, "La–In": 3.35}, "neighbours": {"La1": "4 Ga (1 at 3.10 and 3 at 3.34 Å), 1 In at 3.43 Å and 6 La (3 at 3.57 and 3 at 3.74 Å)", "La2": "4 Ga (3 at 3.19 and 1 at 3.43 Å), 3 In at 3.35 Å and 6 La (3 at 3.74 and 3 at 4.04 Å)", "In": "8 La (6 at 3.35 and 2 at 3.43 Å)", "Ga": "8 La at 3.10 to 3.43 Å"}, "shortest_distances_of_other_pairs_Å": {"In–Ga": 3.74}, "lowest_mixture_of_other_formulas": [{"formula": "LaGa", "space_group": "Cmcm", "share_of_atoms": 0.429, "formation_energy_eV_per_atom": -0.69, "structure_is_from": "the Materials Project"}, {"formula": "La5In3", "space_group": "I4/mcm", "share_of_atoms": 0.381, "formation_energy_eV_per_atom": -0.547, "structure_is_by_analogy": true}, {"formula": "La5Ga3", "space_group": "P4/ncc", "share_of_atoms": 0.191, "formation_energy_eV_per_atom": -0.557, "structure_is_from": "the Materials Project"}], "energy_above_that_mixture_meV_per_atom": 112}, "notes_on_the_results": {"notes": ["In a separate calculation of its elastic constants at 0 K, a strain lowered the structure's energy, so it came out mechanically unstable. These values are for it undistorted.", "No lower state came from starting with parallel or opposed spins."]}, "run_times": {"relaxation_and_ground_state": ["The learned potential PET-MAD, first guess at the structure, which DFT may not use (7 atoms): 16 s on 4 vCPUs (AMD EPYC).", "r²SCAN single point, 15 runs: from 11 s (7 atoms, 196 k-points, light settings) to 76 s (14 atoms, 98 k-points, spin-polarised, light settings) on 4 vCPUs (Intel Xeon), summing to 7.7 min.", "r²SCAN single point, 2 runs (14 atoms, 100 k-points, spin-polarised, light settings): 19 to 31 s each on 16 vCPUs (Intel Xeon).", "r²SCAN relaxation (7 atoms, 196 k-points, 5 steps): 24 s on 4 vCPUs (Intel Xeon).", "r²SCAN single point with band energies (7 atoms, 242 k-points, bands at 150 k-points): 19 s on 16 vCPUs (Intel Xeon).", "Together these used 52 vCPU-minutes."]}}